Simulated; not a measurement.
{"formula": "NiPdGa", "space_group": "P4/nmm", "property": "electric field gradients and quadrupole couplings", "method": {"name": "r²SCAN", "program": "our DFT code", "known_error": "In our tests on 74 crystals, 83 quadrupole couplings of various elements lay typically 10% from the measured ones, and within 25% four times in five, though small ones can be far off."}, "notes": ["The gradients are for atoms at rest. Vzz is the tensor's principal value of largest size. A coupling is the size of eQVzz/h, for the isotope's tabulated quadrupole moment Q (Stone, IAEA, INDC(NDS)-0833, 2021).", "The gradient at Pd is what is left of large parts that cancel. In our repeats of gradients over 0.3 × 10²¹ V/m² that passed our other checks, our DFT code's and VASP's sizes differed by over a quarter at 3 of 36 sites of Pd and 12 of 55 of Pt.", "The gradient at Ni is less sure than the known error says. In our repeats of gradients over 0.3 × 10²¹ V/m² that passed our other checks, our DFT code's and VASP's sizes differed by over a quarter at 17 of 48 sites of Ni and 12 of 44 of Ir, against 4% of all others."], "caution": "Some of these results are doubtful; see the notes after them.", "structure": {"origin_choice": 2, "cell": {"a": 3.537, "c": 6.408}, "sites": [["Ni", "2a", 0.75, 0.25, 0], ["Pd", "2c", 0.25, 0.25, 0.3556], ["Ga", "2c", 0.25, 0.25, 0.7471]], "relaxed_in": "r²SCAN", "starting_structure": "a calculated one from the Alexandria database"}, "values": {"sites": {"Ni": {"Vzz_1e21_V_per_m2": 1.36, "asymmetry": 0.0, "isotope": "61Ni", "quadrupole_coupling_size_MHz": 5.35, "highest_NQR_line_MHz": 2.67}, "Pd": {"Vzz_1e21_V_per_m2": -5.39, "asymmetry": 0.0, "isotope": "105Pd", "quadrupole_coupling_size_MHz": 86.0, "highest_NQR_line_MHz": 25.8}, "Ga": {"Vzz_1e21_V_per_m2": -3.31, "asymmetry": 0.0, "Vzz_axis": "along c (towards a neighbouring Pd)", "isotope": "69Ga", "quadrupole_coupling_size_MHz": 13.7, "highest_NQR_line_MHz": 6.83}}}, "ground_state": {"method": "r²SCAN", "program": "our DFT code", "energy_above_hull_meV_per_atom": 44, "magnetic_order": "none"}, "notes_on_the_results": {"notes": ["By Löwdin's projections, Ga's p orbital along the axis of Vzz holds 0.85 electrons, and the two across it 0.76 each on average. These counts move charge from anions to cations, so they compare only between sites with like neighbours, and to about 0.03 electron. In our tests an imbalance of under 0.2 electron followed the gradient poorly.", "At Ni and Pd, a coarser mesh of k-points may change the gradient by up to a quarter, or by 0.04 × 10²¹ V/m² where it is small."]}, "run_times": {"this_property": ["Our DFT code, r²SCAN single point with electric field gradients (6 atoms, 4,608 k-points): 11 s on 16 vCPUs (AMD EPYC).", "Our DFT code, r²SCAN single point with electric field gradients (6 atoms, 2,268 k-points): 21 s on 4 vCPUs (AMD EPYC).", "Our DFT code, r²SCAN single point (6 atoms, 1,152 k-points): 21 s on 4 vCPUs (AMD EPYC).", "Together these used 5.7 vCPU-minutes."]}}